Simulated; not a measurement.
{"formula": "Na6HfF12", "space_group": "P-1", "property": "band gap", "method": {"name": "HSE06, without phonons or spin–orbit coupling, but for the values that name the coupling", "program": "dft", "known_error": "We have no test on such magnets, and in our tests on 44 magnetic insulators of 3d metals HSE06 missed the measured gap by 0.7 eV on average."}, "notes": ["Whether the gap is direct is judged in the zone of the magnetic cell, which is twice as large as the crystal's primitive cell and folds its bands.", "That is with the moments along c, and is only an estimate, since a magnet's band edges may be other states in the two methods.", "The remaining notes are on the crystal's structure and ground state.", "r²SCAN can choose the wrong magnetic order, or give one to a crystal that really has none."], "caution": "The crystal's structure or ground state is in some doubt; see the notes after the results.", "structure": {"cell": {"a": 6.443, "b": 6.508, "c": 6.607, "alpha": 102.79, "beta": 95.38, "gamma": 100.01}, "sites": [["Na", "2i", 0.1586, 0.2868, 0.6123], ["Na", "2i", 0.3135, 0.6086, 0.1233], ["Na", "2i", 0.3859, 0.8284, 0.7016], ["Hf", "1a", 0, 0, 0], ["F", "2i", 0.0383, 0.9276, 0.696], ["F", "2i", 0.0692, 0.3041, 0.9771], ["F", "2i", 0.1253, 0.5526, 0.4337], ["F", "2i", 0.3034, 0.9782, 0.0659], ["F", "2i", 0.4162, 0.5396, 0.8023], ["F", "2i", 0.4649, 0.143, 0.5878]], "relaxed_in": "r²SCAN", "starting_structure": "a calculated one from the Alexandria database"}, "values": {"band_gap_eV": 2.1, "gap_type": "direct", "least_direct_gap_eV": 2.1, "band_gap_with_spin_orbit_eV": 2.1, "sizes_of_the_largest_moments_within_atomic_spheres_μB": {"F": 0.48}}, "ground_state": {"method": "r²SCAN", "program": "dft", "energy_above_hull_meV_per_atom": 58, "band_gap_eV": 0.85, "band_gap_with_spin_orbit_eV": 0.85, "magnetic_order": "antiferromagnetic", "kind_of_order_is_decided_in_this_method": false}, "notes_on_the_results": {"notes": ["Spin–orbit coupling doesn't change the gap in r²SCAN on this structure, and so is taken not to change HSE06's.", "The remaining notes are on the crystal's structure and ground state.", "The crystal's relaxation began in space group R-3 with 19 atoms in the primitive cell, and didn't keep that symmetry.", "Against the structure on which the magnetic orders were first compared, the lowest one's relaxation strains the crystal by up to 5.2% and shifts atoms by up to 0.25 Å."]}, "run_times": {"this_property": ["HSE06 single point with band energies (38 atoms, 18 k-points, bands at 6 k-points, spin-polarised): 90 s on 32 vCPUs (Intel Xeon)."]}}